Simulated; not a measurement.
{"formula": "Ca4AsNSe", "space_group": "I4mm", "property": "surface energy and band edges", "of": {"face": "(1 0 1)", "terminations": ["CaN, with Ca at 0.72 Å and As at 1.59 Å beneath it as cut", "Ca, with Se at 0.87 Å beneath it as cut"]}, "method": {"name": "r²SCAN on a slab", "program": "dft"}, "notes": ["The slab's two sides differ, so its energy and stress are their means, and any pair of numbers is in the order of the terminations.", "The slab is bare and stoichiometric. A learned potential (PET-OMat) chose its cut.", "The remaining notes are on the crystal's structure and ground state.", "The gap in r²SCAN is typically 20 to 30% too narrow, by our tests."], "caution": "Some of these results are doubtful; see the notes after them.", "values": {"mean_surface_energy_J_per_m2": null, "ionisation_energy_eV": null, "electron_affinity_eV": null}, "structure": {"cell": {"a": 4.637, "c": 15.121}, "sites": [["Ca", "2a", 0, 0, 0], ["Ca", "2a", 0, 0, 0.3279], ["Ca", "4b", 0, 0.5, 0.1597], ["As", "2a", 0, 0, 0.5237], ["N", "2a", 0, 0, 0.1725], ["Se", "2a", 0, 0, 0.8047]], "relaxed_in": "r²SCAN", "starting_structure": "a calculated one from the Alexandria database", "slab": {"atoms": 42, "thickness_A": 26.6, "surface_cell": {"a": 4.64, "b": 8.24, "gamma": 106.3}}}, "ground_state": {"method": "r²SCAN", "program": "dft", "energy_above_hull_meV_per_atom": 34, "magnetic_order": "none"}, "notes_on_the_results": {"notes": ["Those differ slightly, which adds to the error of any difference between the runs, and can by itself fail a check.", "As cut, the slab has an electric field inside, from a polar cut or from charge that passes between its sides, and it wasn't relaxed. Another termination of this face needn't have one. Such a field tilts a slab's levels, and makes its energy depend on its thickness. So its figures are unreliable, and none is given as a value.", "The cut breaks 8.2 Ca–As (3.10 to 3.30 Å), 8.2 Ca–Se (3.19 to 3.30 Å) and 5.5 Ca–N (2.33 to 2.61 Å) bonds per nm², for the two new faces together."], "on_the_method": {"known_error": "None applies, since it gives no value."}}, "run_times": {"this_property": ["The learned potential PET-OMat, first guess at the structure, which DFT may not use (7 atoms): 7 s on 4 vCPUs (Intel Xeon).", "The learned potential PET-OMat, screening and relaxations of candidate slabs, 5 runs (at most 128 atoms): from 24 s (1 face) to 2.7 min (14 faces) on 16 vCPUs, summing to 5.5 min.", "r²SCAN single point (21 atoms, 25 k-points, cell with vacuum): 48 s on 4 vCPUs (Intel Xeon).", "r²SCAN single point (21 atoms, 144 k-points, cell with vacuum): 40 s on 16 vCPUs (AMD EPYC).", "r²SCAN single point, 11 runs: from 8 s (7 atoms, 96 k-points) to 1.7 min (7 atoms, 1,260 k-points) on 4 vCPUs (Intel Xeon), summing to 6.0 min.", "r²SCAN single point, 20 runs: from 15 s (28 atoms, 12 k-points, cell with vacuum) to 7.6 min (84 atoms, 36 k-points, cell with vacuum) on 16 vCPUs, summing to 50 min.", "r²SCAN relaxation in a fixed cell, 10 runs (cell with vacuum): from 29 s (42 atoms, 6 k-points, 5 steps) to 5.8 min (84 atoms, 16 k-points, 5 steps) on 16 vCPUs, summing to 22 min.", "r²SCAN single point with band energies, 4 runs (cell with vacuum): from 52 s (42 atoms, 12 k-points, bands at 20 k-points) to 9.3 min (84 atoms, 36 k-points, bands at 14 k-points) on 16 vCPUs (AMD EPYC), summing to 20 min.", "r²SCAN single point with band energies, 2 runs (7 atoms, bands at 1 k-point): 6 s (75 k-points) and 7 s (147 k-points) on 4 vCPUs (Intel Xeon).", "HSE06 single point with band energies (7 atoms, 147 k-points, bands at 1 k-point): 36 s on 16 vCPUs (AMD EPYC).", "HSE06 single point, 4 runs (cell with vacuum): from 34 s (28 atoms, 4 k-points) to 5.3 min (56 atoms, 6 k-points) on 16 vCPUs (AMD EPYC), summing to 12 min.", "Together these used 30 vCPU-hours.", "These runs were for 7 cuts of its faces together."]}}